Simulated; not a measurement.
{"formula": "Cd2Sn2As3P", "space_group": "C2", "property": "lattice thermal conductivity", "of": {"temperature_K": 600}, "method": {"name": "the phonons' Boltzmann equation with three-phonon, four-phonon and isotope scattering, and wave-like tunnelling between branches, on forces from r²SCAN+rVV10", "program": "The DFT code, phono3py 4.13 and FourPhonon 1.3, with our own scripts for the force constants", "known_error": "In our test of r²SCAN near 300 K on 44 crystals that are bonded in three dimensions, it lay typically 13% above single crystals' measured values and 50% above polycrystals', and one in ten was off by a factor of 2."}, "notes": ["As and P are ordered here on sites with like surroundings, over which a real sample may mix them at random. The conductivity is the ordered model's. Scattering by disorder is left out, so the disordered alloy's may be several times lower, above all where it mixes unlike masses.", "The conductivity is a mean over directions, for the perfect lattice as it is at 0 K, whether or not that survives to this temperature.", "The force constants were fitted to the forces in 178 randomly displaced supercells, without the long-range forces of Born charges, for which the crystal's gap in r²SCAN+rVV10 is too narrow.", "The strongest bonds set the cubic forces' share, which says little of a loosely held atom.", "The carriers' medians are weighted by the heat that each mode carries, and that of the free path needn't be the product of the other two. These medians follow whichever modes still carry the heat, so more scattering can raise them.", "Branches are counted from the lowest at each wavevector.", "The phonons' mesh has 1,210 wavevectors, and a listed mode's share of the heat is that of all its equivalent wavevectors together. The modes nearest Γ also stand for the longer waves that the mesh misses, so their shares, and those of the lowest frequencies, depend on the mesh. The four-phonon rates are sampled at random, so the lifetime and share of a mode that is scattered mostly that way can be far off.", "Tunnelling between branches is in the conductivity, and is left out of the shares of the heat and of the medians.", "The grains' walls are taken to scatter every phonon. The values by axis within one grain have the bulk crystal's tunnelling.", "An element's sites are numbered in the order in which the structure lists them.", "Wavevectors q are in the reciprocal axes of the conventional cell.", "The values leave out spin–orbit coupling."], "caution": "The crystal's structure or ground state is in some doubt; see the notes after the results.", "structure": {"cell": {"a": 13.291, "b": 6.078, "c": 6.041, "beta": 116.77}, "sites": [["Cd", "4c", 0.1203, 0, 0.8598], ["Sn", "4c", 0.1243, 0.4888, 0.3771], ["As", "2a", 0, 0.7384, 0], ["As", "4c", 0.2503, 0.7401, 0.7495], ["P", "2b", 0, 0.2547, 0.5]], "relaxed_in": "r²SCAN+rVV10", "starting_structure": "a calculated one from the Open Quantum Materials Database"}, "values": {"conductivity_W_per_m_K": 3.5, "conductivity_by_axis_W_per_m_K": {"a": 3.7, "b": 3.5, "c": 3.4}, "isotopically_pure_conductivity_W_per_m_K": 3.5, "conductivity_in_100_nm_grains_W_per_m_K": 1.8, "conductivity_by_axis_within_one_100_nm_grain_W_per_m_K": {"a": 1.9, "b": 1.9, "c": 1.8}, "frequency_below_which_heat_is_carried_in_100_nm_grains_cm-1": {"50%": 39, "90%": 104}, "percent_of_heat_by_the_lowest_three_branches_in_100_nm_grains": 62, "lattice_thermal_diffusivity_mm2_per_s": 2.4, "isochoric_heat_capacity_MJ_per_m3_K": 1.5, "heat_carriers": {"median_free_path_nm": 100, "median_speed_km_per_s": 2.2, "median_lifetime_ps": 46, "percent_of_heat_capacity_that_carries_half_the_heat": 0.46}, "frequency_below_which_heat_is_carried_cm-1": {"50%": 29, "90%": 79}, "percent_of_heat_by_frequency_cm-1": {"0 to 20": 25, "20 to 40": 50, "40 to 60": 10, "60 to 80": 6, "80 to 100": 4, "100 to 120": 4, "over 120": 2}, "percent_of_heat_by_branch": {"1": 29, "2": 29, "3": 22, "4": 2, "5": 2, "6": 2, "7 to 24": 14}, "modes_that_carry_the_most_heat": [{"branch": 3, "at": "q = (1/5, 0, −1/11)", "equivalent_wavevectors": 2, "frequency_cm-1": 25, "speed_km_per_s": 4.1, "lifetime_ps": 120, "percent_of_heat": 3.6}, {"branch": 3, "at": "q = (0, 0, 1/11)", "equivalent_wavevectors": 2, "frequency_cm-1": 24, "speed_km_per_s": 4.1, "lifetime_ps": 120, "percent_of_heat": 3.4}, {"branch": 3, "at": "q = (1/5, 0, 0)", "equivalent_wavevectors": 2, "frequency_cm-1": 22, "speed_km_per_s": 3.8, "lifetime_ps": 120, "percent_of_heat": 3.1}, {"branch": 3, "at": "q = (0, 1/11, 0)", "equivalent_wavevectors": 2, "frequency_cm-1": 20, "speed_km_per_s": 3.9, "lifetime_ps": 120, "percent_of_heat": 3.0}, {"branch": 3, "at": "q = (0, 1/11, 1/11)", "equivalent_wavevectors": 4, "frequency_cm-1": 32, "speed_km_per_s": 4.2, "lifetime_ps": 48, "percent_of_heat": 2.4}, {"branch": 2, "at": "q = (0, 1/11, 0)", "equivalent_wavevectors": 2, "frequency_cm-1": 13, "speed_km_per_s": 2.4, "lifetime_ps": 210, "percent_of_heat": 1.9}, {"branch": 1, "at": "q = (1/5, 0, 0)", "equivalent_wavevectors": 2, "frequency_cm-1": 13, "speed_km_per_s": 2.4, "lifetime_ps": 190, "percent_of_heat": 1.9}, {"branch": 2, "at": "q = (0, 1/11, 1/11)", "equivalent_wavevectors": 4, "frequency_cm-1": 17, "speed_km_per_s": 2.5, "lifetime_ps": 100, "percent_of_heat": 1.9}], "heat_capacity_weighted_anharmonic_linewidth_percent_of_frequency": 3.2, "that_linewidth_without_four_phonon_scattering_percent": 2.0, "cubic_forces_at_classical_thermal_displacements_percent_of_harmonic": 26, "four_phonon_percent_of_heat_carrying_phonons_scattering": 29, "tunnelling_percent_of_conductivity": 3}, "ground_state": {"method": "r²SCAN+rVV10", "program": "dft", "energy_above_hull_meV_per_atom": 2, "magnetic_order": "none"}, "notes_on_the_results": {"notes": ["The conductivity would be 53% higher without four-phonon scattering, and 1% lower in the relaxation-time approximation.", "Our own correction for the longest sound waves, which phono3py's mesh samples poorly, gives 16% of the conductivity.", "Tunnelling isn't calculated again for the mean values without four-phonon scattering, with one isotope of each element and in grains, but is held at 0.10 W/(m K).", "By the fitted force constants, the lowest optical mode at Γ is 45 cm⁻¹, with 60% of its kinetic energy on Cd, 24% on As (15% on As2) and 14% on Sn; and the lowest mode of the waves that double the cell, at q = (1/2, 1/2, 1/2), is 38 cm⁻¹, with 55% of its kinetic energy on Cd, 30% on As (20% on As2 and 11% on As1) and 13% on Sn. Under 40 cm⁻¹ the fit can be off by tens of cm⁻¹, and can hide a weak instability.", "A separate calculation of its harmonic spectrum, by frozen waves, found no imaginary mode at its own wavevectors.", "The remaining notes are on the crystal's structure and ground state.", "In r²SCAN+rVV10, a gap as narrow as this crystal's is often half the real one, or less."]}, "run_times": {"this_property": ["Drawing of randomly displaced supercells: 1 s on 4 vCPUs (AMD EPYC).", "r²SCAN+rVV10 single point, 182 runs: from 14 s (32 atoms, 16 k-points) to 59 s (40 atoms, 36 k-points) on 16 vCPUs (AMD EPYC), summing to 82 min.", "phono3py and FourPhonon, phonon Boltzmann transport with three-phonon scattering and randomly sampled four-phonon processes, after a fit of force constants to given forces (8 atoms, 1,210 three-phonon q-points): 5.2 min on 16 vCPUs (AMD EPYC).", "Together these used 23 vCPU-hours."]}}